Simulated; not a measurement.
{"formula": "MgO", "crystal": "MgO", "space_group": "Fm-3m", "property": "how much a point defect lowers the lattice thermal conductivity", "of": {"defect": "Co on Mg's site", "site": "4a (0, 0, 0)", "charge": 1, "unpaired_electrons": 0, "guest's_distance_from_that_site_in_r²SCAN_Å": 0.0, "masses_amu": {"Co": 58.9, "Mg": 24.3}, "1e20_per_cm3_as_percent_of_the_atoms": 0.092}, "series": ["Defects on Mg's site in MgO, at a charge of +1, as scatterers of heat", "Co on Mg's site in MgO, at each charge, as a scatterer of heat", "Co on Mg's site in different crystals, at a charge of +1, as a scatterer of heat"], "method": {"programs": "VASP 6.6.1 for the forces, phono3py 4.13 for three-phonon scattering and the Boltzmann equation, FourPhonon 1.3 for four-phonon scattering, and our own scripts for the sum over the three lowest branches, isotope scattering (by Tamura's formula), relaxations, force constants and T-matrix", "steps": ["The defect's spin and starting structure were taken from a separate search of ours in VASP, among several structures. By that search's energies in r²SCAN, set against HSE06's band edges, this is its stable charge for Fermi levels from 0.7 to 2.47 eV above the valence-band top, in a gap of 6.54 eV.", "It was relaxed in r²SCAN in supercells of 64 and 216 sites, and from r²SCAN's structure in HSE06 and in PBEsol in 64, each at that method's own lattice constants, in a uniform background charge. Since one k-point can distort a defect in the small supercell, r²SCAN relaxed it there with 4 symmetric ones, and the force that one alone then leaves was taken out of the other two methods' relaxations. Its distances and stretching constants are given for the large supercell in r²SCAN, and for the small one in the other two.", "In each of those, force constants were calculated for the guest and its first neighbours, and for any far-moved or spin-bearing atoms and their neighbours, by moves of ±0.02 Å, with symmetry used for equivalent atoms. In r²SCAN's small supercell that was done for the nearest 19 atoms, out to about the second neighbours, and every method takes the outer ones' part from there. HSE06 and PBEsol take the change from the small supercell to the large one from r²SCAN. Further out, to about 8 Å, the change in the force constants comes from the defect's strain and the pure crystal's third-order constants.", "Each phonon's rate of scattering is the T-matrix's, which holds to all orders for one defect in an endless crystal (after Mingo and others, 2010). It's averaged over the defect's orientations, multiplied by the concentration, and added to the phonon's other rates. A rate that is given for a frequency is a weighted mean over the phonons within about 12% of it, each scaled to it as the fourth power (or within about 20% and as the square, for the pure crystal's). So near a sharp resonance it can be far from the rate at that very frequency. Mass and bonds interfere, so their separate parts don't add up to the whole. A resonance here is a frequency at which one scattering channel's phase shift rises through an odd multiple of π/2, where that channel scatters as strongly as it can. It may be sharp or very broad, and is counted only if the shift goes on by at least 0.1π before it falls back. The shifts are found with the crystal's spectrum smoothed over about 0.2% of its highest frequency, so a resonance that needs a sharper feature of that spectrum, such as a flat band's edge, isn't counted. In 200 tests on coarser grids of frequencies and wavevectors, 96% gave the same result within 3%. In the others the lowest resonance moved by up to 60%, or was found on only one grid.", "The pure crystal was relaxed in each method, at 0 K and with no thermal expansion. HSE06's was relaxed in r²SCAN with the hybrid's change in the forces and stress added, as found in a supercell of 64 atoms.", "Its harmonic force constants come from moving each atom by ±0.02 Å, in r²SCAN in a supercell of 216 atoms. HSE06's and PBEsol's are those, plus the method's own difference from r²SCAN in 64 atoms. Each supercell has one k-point, away from Γ, and a cutoff of 420 eV. The dipoles' long-range part has VASP's Born charges in PBEsol, and the electronic permittivity in r²SCAN from our DFT code. It's multiplied by 1.01 in HSE06 and 0.92 in PBEsol, as fitted to their distant force constants.", "Its third- and fourth-order constants were fitted to the forces in small, randomly shaken supercells, in r²SCAN and in PBEsol. HSE06 has no fit of its own. It takes r²SCAN's, with the third order multiplied by 0.98, the ratio of the two methods' cubic forces in one shaken supercell.", "The conductivity is the lattice's alone, with three-phonon, four-phonon and natural isotope scattering, and is a mean over directions unless one is named. Relaxation times were summed over a mesh of 29,791 wavevectors, except in the three lowest branches, which our own script summed over 6,000 distinct ones that crowd towards Γ. There the three- and four-phonon rates are interpolated, with the three-phonon ones near Γ calculated on meshes two and four times as fine. For longer waves than were calculated, both are taken to fall as the square of the frequency. What the full solution of the Boltzmann equation adds to the relaxation times' result was taken from a mesh of 9,261 wavevectors, and the tunnelling between branches was added."], "known_error": "This method missed our pass mark against measurements at 300 K. For 11 impurities that give few free carriers, r²SCAN's added thermal resistivity is typically off by a factor of 1.6, either way, where the mark was 1.5. The worst three are off by 2.5 to 3, and the conductivity itself typically by 22%. Of 21 pairs of their samples that differ clearly, 15 are in the right order. A twelfth impurity gave no result. No oxide is in that check. It's much worse for dopants that give free carriers. For five in Si, 3C-SiC and GaN, the measured added resistivity is typically four times r²SCAN's, and can be far more, probably because the carriers' own scattering is left out. So these values aren't those of a crystal with that many free carriers. The change in the force constants is cut off beyond the nearest atoms, in every method alike. Against r²SCAN's own forces for a frozen sound wave, on ten dopants, that put the bonds' part of the scattering off by about 10% in the middle of the acoustic band, and by a typical factor of 1.5 (2.7 at worst) at the lowest frequencies tested, either way. Against published calculations of 12 defects, r²SCAN's added resistivity is within 40% for nine. For three shallow dopants it's about two to four times smaller than theirs, which we haven't explained."}, "results": {"r²SCAN": {"mean_conductivity_at_300_K_without_free_carriers_W_per_m_K": {"pure": 50.4, "1e17 per cm³": 50.3, "1e18 per cm³": 50.3, "1e19 per cm³": 49.5, "1e20 per cm³": 43.8, "1e21 per cm³": 26.4}, "defects_per_cm3_that_lower_it_by": {"a tenth": 7.2e+19, "half": "over 1e21"}, "with_1e20_defects_per_cm3": {"fall_at_300_K_percent": 13, "added_thermal_resistivity_at_300_K_m_K_per_kW": 3.0, "conductivity_at_300_K_with_part_of_the_scattering_W_per_m_K": {"the change of mass alone": 43.3, "the change of the bonds alone": 45.8}, "other_conductivities_W_per_m_K": {"at 200 K": {"pure": 81.8, "with_defects": 66.6}, "at 400 K": {"pure": 36.0, "with_defects": 32.6}, "at 600 K": {"pure": 22.3, "with_defects": 21.0}, "with boundaries that limit free paths to 20 nm, at 300 K": {"pure": 19.7, "with_defects": 18.0}, "with boundaries that limit free paths to 100 nm, at 300 K": {"pure": 32.9, "with_defects": 28.8}, "with boundaries that limit free paths to 1000 nm, at 300 K": {"pure": 44.2, "with_defects": 38.1}}, "below_which_half_of_the_heat_is_carried_by_relaxation_times_at_300_K": {"frequency_THz": {"pure": 6.9}, "free_path_nm": {"pure": 33}}, "mean_scattering_rates_of_phonons_at_300_K_per_ns": {"2 THz": {"by_the_defects": 0.18, "by_their_mass_alone": 0.22, "by_their_bonds_alone": 0.012, "in_the_pure_crystal": 55}, "3 THz": {"by_the_defects": 1.0, "by_their_mass_alone": 1.5, "by_their_bonds_alone": 0.078, "in_the_pure_crystal": 140}, "4 THz": {"by_the_defects": 4.0, "by_their_mass_alone": 8.0, "by_their_bonds_alone": 0.41, "in_the_pure_crystal": 300}, "6 THz": {"by_the_defects": 36, "by_their_mass_alone": 150, "by_their_bonds_alone": 6.1, "in_the_pure_crystal": 330}, "8 THz": {"by_the_defects": 64, "by_their_mass_alone": 41, "by_their_bonds_alone": 41, "in_the_pure_crystal": 370}, "12 THz": {"by_the_defects": 81, "by_their_mass_alone": 18, "by_their_bonds_alone": 79, "in_the_pure_crystal": 540}}}, "lowest_resonance": {"frequency_THz": 14}, "the_guest's_neighbours": [{"to": "6 O", "distance_Å": 1.99, "stretching_constant_eV_per_Å2": 4.7}], "Mg's_neighbours_in_the_pure_crystal": [{"to": "6 O", "distance_Å": 2.1, "stretching_constant_eV_per_Å2": 1.4}], "principal_stiffnesses_against_moving_that_atom_alone_eV_per_Å2": {"Co": [25.2, 25.2, 25.2], "Mg in the pure crystal": [12.3, 12.3, 12.3]}}, "HSE06": {"mean_conductivity_at_300_K_without_free_carriers_W_per_m_K": {"pure": 51.2, "1e17 per cm³": 51.2, "1e18 per cm³": 51.1, "1e19 per cm³": 50.3, "1e20 per cm³": 44.3, "1e21 per cm³": 26.5}, "defects_per_cm3_that_lower_it_by": {"a tenth": 6.8e+19, "half": "over 1e21"}, "with_1e20_defects_per_cm3": {"fall_at_300_K_percent": 13, "added_thermal_resistivity_at_300_K_m_K_per_kW": 3.0, "conductivity_at_300_K_with_part_of_the_scattering_W_per_m_K": {"the change of mass alone": 44.1, "the change of the bonds alone": 45.6}, "other_conductivities_W_per_m_K": {"at 200 K": {"pure": 83.3, "with_defects": 67.2}, "at 400 K": {"pure": 36.7, "with_defects": 33.1}, "at 600 K": {"pure": 22.6, "with_defects": 21.2}, "with boundaries that limit free paths to 20 nm, at 300 K": {"pure": 19.8, "with_defects": 18.0}, "with boundaries that limit free paths to 100 nm, at 300 K": {"pure": 33.2, "with_defects": 28.8}, "with boundaries that limit free paths to 1000 nm, at 300 K": {"pure": 44.8, "with_defects": 38.3}}, "below_which_half_of_the_heat_is_carried_by_relaxation_times_at_300_K": {"frequency_THz": {"pure": 6.8}, "free_path_nm": {"pure": 34}}, "mean_scattering_rates_of_phonons_at_300_K_per_ns": {"2 THz": {"by_the_defects": 0.19, "by_their_mass_alone": 0.22, "by_their_bonds_alone": 0.02, "in_the_pure_crystal": 53}, "3 THz": {"by_the_defects": 1.1, "by_their_mass_alone": 1.5, "by_their_bonds_alone": 0.13, "in_the_pure_crystal": 130}, "4 THz": {"by_the_defects": 4.7, "by_their_mass_alone": 8.2, "by_their_bonds_alone": 0.65, "in_the_pure_crystal": 290}, "6 THz": {"by_the_defects": 49, "by_their_mass_alone": 150, "by_their_bonds_alone": 12, "in_the_pure_crystal": 330}, "8 THz": {"by_the_defects": 77, "by_their_mass_alone": 40, "by_their_bonds_alone": 65, "in_the_pure_crystal": 370}, "12 THz": {"by_the_defects": 86, "by_their_mass_alone": 18, "by_their_bonds_alone": 84, "in_the_pure_crystal": 540}}}, "lowest_resonance": {"frequency_THz": 11}, "the_guest's_neighbours": [{"to": "6 O", "distance_Å": 1.98, "stretching_constant_eV_per_Å2": 3.9}], "Mg's_neighbours_in_the_pure_crystal": [{"to": "6 O", "distance_Å": 2.1, "stretching_constant_eV_per_Å2": 1.3}], "principal_stiffnesses_against_moving_that_atom_alone_eV_per_Å2": {"Co": [25.7, 25.7, 25.7], "Mg in the pure crystal": [12.3, 12.3, 12.3]}}, "PBEsol": {"mean_conductivity_at_300_K_without_free_carriers_W_per_m_K": {"pure": 50.5, "1e17 per cm³": 50.5, "1e18 per cm³": 50.4, "1e19 per cm³": 49.5, "1e20 per cm³": 43.0, "1e21 per cm³": 24.6}, "defects_per_cm3_that_lower_it_by": {"a tenth": 5.9e+19, "half": 9.3e+20}, "with_1e20_defects_per_cm3": {"fall_at_300_K_percent": 15, "added_thermal_resistivity_at_300_K_m_K_per_kW": 3.5, "conductivity_at_300_K_with_part_of_the_scattering_W_per_m_K": {"the change of mass alone": 43.3, "the change of the bonds alone": 44.8}, "other_conductivities_W_per_m_K": {"at 200 K": {"pure": 81.1, "with_defects": 63.8}, "at 400 K": {"pure": 36.2, "with_defects": 32.2}, "at 600 K": {"pure": 22.3, "with_defects": 20.8}, "with boundaries that limit free paths to 20 nm, at 300 K": {"pure": 20.0, "with_defects": 18.0}, "with boundaries that limit free paths to 100 nm, at 300 K": {"pure": 33.5, "with_defects": 28.6}, "with boundaries that limit free paths to 1000 nm, at 300 K": {"pure": 44.8, "with_defects": 37.6}}, "below_which_half_of_the_heat_is_carried_by_relaxation_times_at_300_K": {"frequency_THz": {"pure": 6.9}, "free_path_nm": {"pure": 30}}, "mean_scattering_rates_of_phonons_at_300_K_per_ns": {"2 THz": {"by_the_defects": 0.21, "by_their_mass_alone": 0.24, "by_their_bonds_alone": 0.01, "in_the_pure_crystal": 55}, "3 THz": {"by_the_defects": 1.3, "by_their_mass_alone": 1.7, "by_their_bonds_alone": 0.092, "in_the_pure_crystal": 150}, "4 THz": {"by_the_defects": 5.7, "by_their_mass_alone": 9.3, "by_their_bonds_alone": 0.62, "in_the_pure_crystal": 290}, "6 THz": {"by_the_defects": 57, "by_their_mass_alone": 150, "by_their_bonds_alone": 12, "in_the_pure_crystal": 310}, "8 THz": {"by_the_defects": 72, "by_their_mass_alone": 34, "by_their_bonds_alone": 60, "in_the_pure_crystal": 350}, "12 THz": {"by_the_defects": 93, "by_their_mass_alone": 17, "by_their_bonds_alone": 89, "in_the_pure_crystal": 550}}}, "lowest_resonance": {"frequency_THz": 11}, "the_guest's_neighbours": [{"to": "6 O", "distance_Å": 1.99, "stretching_constant_eV_per_Å2": 4.2}], "Mg's_neighbours_in_the_pure_crystal": [{"to": "6 O", "distance_Å": 2.1, "stretching_constant_eV_per_Å2": 1.3}], "principal_stiffnesses_against_moving_that_atom_alone_eV_per_Å2": {"Co": [23.9, 23.9, 23.9], "Mg in the pure crystal": [11.8, 11.8, 11.8]}}}, "agreement": "At 300 K, 1e20 of these defects per cm³ lower the mean conductivity by 13% in r²SCAN, 13% in HSE06 and 15% in PBEsol. So the methods agree closely on the added resistivity, whose largest value is 1.19 times the smallest. Beside that of the Mg that it replaces, the guest's mean stiffness is 105% higher in r²SCAN, 110% higher in HSE06 and 103% higher in PBEsol. In r²SCAN the change of mass alone scatters more than that of the bonds; in HSE06 and PBEsol the changes of mass and of the bonds scatter about equally. The lowest resonance is at 14 THz in r²SCAN, 11 THz in HSE06 and 11 THz in PBEsol.", "structure": {"host": {"cell_in_Å": {"r²SCAN": {"a": 4.193}, "HSE06": {"a": 4.197}, "PBEsol": {"a": 4.208}}, "sites_in_r²SCAN": [["Mg", "4a", 0.0, 0.0, 0.0], ["O", "4b", 0.5, 0.5, 0.5]], "starting_structure": "a measured one from the Crystallography Open Database"}, "the_guest's_place_in_r²SCAN_as_fractions_of_the_cell": [0.0, 0.0, 0.0], "nearby_atoms_in_r²SCAN_in_Å_from_the_guest_with_x_along_a_and_y_in_the_plane_of_a_and_b": [["Co", 0.0, 0.0, 0.0], ["O", 0.0, 0.0, 1.99], ["O", 0.0, 1.99, 0.0], ["O", -1.99, 0.0, 0.0], ["O", 1.99, 0.0, 0.0], ["O", 0.0, -1.99, 0.0], ["O", 0.0, 0.0, -1.99], ["Mg", 2.1, 2.1, 0.0], ["Mg", -2.1, -2.1, 0.0], ["Mg", -2.1, 0.0, -2.1], ["Mg", 0.0, 2.1, -2.1], ["Mg", 2.1, 0.0, 2.1], ["Mg", 0.0, -2.1, 2.1], ["Mg", 2.1, -2.1, 0.0], ["Mg", 0.0, -2.1, -2.1], ["Mg", 2.1, 0.0, -2.1], ["Mg", -2.1, 2.1, 0.0], ["Mg", -2.1, 0.0, 2.1], ["Mg", 0.0, 2.1, 2.1]]}, "notes": {"on all the methods": ["These values are for this defect alone, spread at random, with no clusters or precipitates. The higher concentrations may be far more than the crystal can dissolve.", "A charged defect comes with free carriers or with other defects that balance its charge, and their own scattering is left out, as is any heat that carriers conduct. For a shallow dopant, the free carriers can scatter more than the dopant does.", "The charge's pull on the ions is included only within the supercell. In 16 tests in r²SCAN, carrying it on to 11 Å by Coulomb's law typically raised the added resistivity by about 10% (from −4 to +21%), so it's probably a little low here, unless other charges screen that pull. The rates at the lowest frequencies typically rose by half, and at most nearly threefold, while some others fell. In 56 more tests it moved the lowest resonance by over 10% in about a tenth, and at most by a factor of two.", "Spin–orbit coupling is left out.", "In r²SCAN, the added resistivity at 1e20 per cm³ changes by 0.74% without the finest mesh of wavevectors, by relaxation times, and by 1.2% if the second neighbours' own force constants come from the strain alone.", "The pure crystal's own force constants and scattering rates were calculated once beforehand, in 138 core-hours, which the runs below leave out.", "VASP prints its BRMIX warning once in a charged cell's first, rough run, since that starts from neutral atoms' density. That one is harmless."]}, "run_times": ["r²SCAN relaxation in VASP, 2 runs (64 to 216 atoms): 301 to 1,187 s each on 32 vCPUs (Intel Xeon).", "r²SCAN relaxation in VASP (64 atoms): 40 s on 16 vCPUs (AMD EPYC).", "r²SCAN force constants in VASP (64 atoms): 601 s on 16 vCPUs (Intel Xeon).", "the change in the force constants, and the supercell's stability, 4 runs: 1 to 2 s each on 4 vCPUs (AMD EPYC, Intel Xeon).", "r²SCAN force constants in VASP (216 atoms): 1,591 s on 32 vCPUs (AMD EPYC).", "the T-matrix, and the Boltzmann equation in phono3py, 3 runs: 330 to 346 s each on 16 vCPUs (AMD EPYC, Intel Xeon).", "the scattering's phase shifts, for any resonances, 3 runs: 63 to 105 s each on 16 vCPUs (AMD EPYC, Intel Xeon).", "HSE06 relaxation in VASP (64 atoms): 262 s on 16 vCPUs (AMD EPYC).", "HSE06 force constants in VASP (64 atoms): 926 s on 16 vCPUs (Intel Xeon).", "PBEsol relaxation in VASP (64 atoms): 83 s on 16 vCPUs (Intel Xeon).", "PBEsol force constants in VASP (64 atoms): 162 s on 16 vCPUs (Intel Xeon)."]}